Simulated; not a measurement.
{"formula": "NaSn(C2O4)F·H2O", "space_group": "P-1", "property": "Seebeck coefficient against doping and temperature", "of": {"carriers": "holes"}, "method": {"name": "Boltzmann equation at a constant relaxation time, on r²SCAN's bands with spin–orbit coupling and without rVV10", "program": "The DFT code and BoltzTraP2 26.3.1", "known_error": "In our only tests with gaps over 1 eV in r²SCAN, on three oxides and TiCoSb, whose gaps reach 2.2 eV, it fell short of all 14 measured coefficients, typically by a third."}, "notes": ["BoltzTraP2 interpolated the bands from 216 k-points that symmetry leaves distinct, and misses further points near the edges by about 1 meV.", "Each mass is that of one parabolic band with as many holes and the same conductivity or Seebeck coefficient.", "While one sign of carrier conducts, the coefficient depends on how the relaxation time changes with energy, and not on its length. The second set of values has scattering in proportion to the density of states, which in doped crystals missed measurements by more, nearly always falling short, and sometimes had the wrong sign.", "The highest power factor is sought among the dopings of 10¹⁷ to 10²¹ per cm³ that give the coefficient the carriers' own sign, and leave the Fermi level within 0.5 eV of the gap.", "Doping only moves the Fermi level in the static crystal's bands, which is crude at 10²¹ per cm³. Phonon drag and polarons are left out, and whether the crystal can be so doped or so heated isn't calculated.", "The remaining notes are on the crystal's structure and ground state.", "The gap in r²SCAN+rVV10 is typically 20 to 30% too narrow, by our tests."], "caution": "Some of these results are doubtful; see the notes after them.", "values": {"net_doping_per_cm3": [1e+18, 1e+19, 1e+20, 1e+21], "seebeck_coefficient_microvolt_per_K": {"300 K": [622, 424, 232, 68], "600 K": [696, 498, 301, 110], "900 K": [730, 531, 333, 136]}, "seebeck_coefficient_with_scattering_by_density_of_states_microvolt_per_K": {"300 K": [564, 367, 181, 47], "600 K": [656, 458, 263, 87], "900 K": [701, 502, 305, 116]}, "seebeck_coefficient_by_axis_microvolt_per_K": {"best conducting": {"300 K": [624, 426, 234, 71], "600 K": [699, 501, 303, 113], "900 K": [731, 533, 334, 136]}, "second": {"300 K": [631, 433, 240, 68], "600 K": [701, 503, 305, 110], "900 K": [734, 536, 338, 140]}, "third": {"300 K": [580, 382, 185, 9], "600 K": [639, 441, 242, 49], "900 K": [680, 481, 283, 93]}}, "conductivity_over_relaxation_time_1e18_per_ohm_m_s": {"300 K": [0.012, 0.12, 1.2, 9.3], "600 K": [0.0097, 0.096, 0.95, 7.9], "900 K": [0.008, 0.079, 0.78, 6.7]}, "conductivity_over_relaxation_time_by_axis_1e18_per_ohm_m_s": {"best conducting": {"300 K": [0.024, 0.24, 2.3, 19], "600 K": [0.02, 0.2, 2.0, 17], "900 K": [0.017, 0.17, 1.6, 14]}, "second": {"300 K": [0.0087, 0.087, 0.86, 7.6], "600 K": [0.0075, 0.075, 0.74, 6.3], "900 K": [0.0063, 0.063, 0.62, 5.4]}, "third": {"300 K": [0.0029, 0.029, 0.26, 0.97], "600 K": [0.0016, 0.015, 0.14, 0.75], "900 K": [0.00099, 0.0099, 0.094, 0.59]}}, "fermi_level_below_the_valence_band_top_eV": {"300 K": [-0.12, -0.06, 0.0, 0.11], "600 K": [-0.31, -0.19, -0.06, 0.1], "900 K": [-0.51, -0.33, -0.15, 0.07]}, "conductivity_mass_in_electron_masses": {"300 K": [2.4, 2.4, 2.4, 3.0], "600 K": [2.9, 2.9, 3.0, 3.6], "900 K": [3.5, 3.5, 3.6, 4.2]}, "seebeck_mass_in_electron_masses": {"300 K": [2.7, 2.7, 2.7, 2.3], "600 K": [2.4, 2.4, 2.4, 2.0], "900 K": [2.1, 2.1, 2.1, 1.8]}, "highest_power_factor_over_relaxation_time_1e10_W_per_m_K2_s": {"300 K": 7.2, "600 K": 12, "900 K": 14}, "doping_at_that_power_factor_per_cm3": {"300 K": 3e+20, "600 K": 4e+20, "900 K": 5e+20}, "seebeck_coefficient_at_that_power_factor_microvolt_per_K": {"300 K": 158, "600 K": 178, "900 K": 188}, "gap_of_these_bands_eV": 3.02}, "structure": {"cell": {"a": 5.938, "b": 6.937, "c": 8.147, "alpha": 109.72, "beta": 108.01, "gamma": 97.42}, "sites": [["Na", "2i", 0.0843, 0.2576, 0.4847], ["Sn", "2i", 0.0822, 0.239, 0.9572], ["H", "2i", 0.3021, 0.7051, 0.8094], ["H", "2i", 0.369, 0.683, 0.633], ["C", "2i", 0.3711, 0.7765, 0.3585], ["C", "2i", 0.4756, 0.8154, 0.2168], ["O", "2i", 0.1432, 0.7642, 0.3197], ["O", "2i", 0.2492, 0.6235, 0.675], ["O", "2i", 0.2979, 0.1522, 0.7388], ["O", "2i", 0.322, 0.8082, 0.066], ["O", "2i", 0.4876, 0.2396, 0.5021], ["F", "2i", 0.0336, 0.0846, 0.1766]], "relaxed_in": "r²SCAN+rVV10", "starting_structure": "a measured one from the Crystallography Open Database"}, "ground_state": {"method": "r²SCAN+rVV10", "program": "dft", "energy_above_hull_meV_per_atom": 109, "magnetic_order": "none"}, "notes_on_the_results": {"notes": ["The bands have a gap of 3.02 eV, against a gap of 3.02 eV without spin–orbit coupling.", "Within 0.3 eV of their top, the valence bands have maxima at the zone-boundary point k = (0.5, 0, 0) (one valley). Here k is in the reciprocal axes of the conventional cell. Valleys with a barrier of under 15 meV between them count as one.", "The values without an axis are for grains of all orientations side by side. In so low a symmetry the axes are the conductivity's principal ones, which are found anew at each doping and temperature. It can conduct under 5% as well along the third as it does at best, so the coefficient there is of little use.", "The remaining notes are on the crystal's structure and ground state.", "Its volume ends 6% smaller than in the measured structure from which it began."]}, "run_times": {"this_property": ["r²SCAN single point (24 atoms, 36 k-points): 11 s on 4 vCPUs (AMD EPYC).", "r²SCAN single point (24 atoms, 175 k-points): 17 s on 16 vCPUs (AMD EPYC).", "r²SCAN single point with band energies, 3 runs (24 atoms, 36 k-points): from 8 s (bands at 45 k-points) to 13 s (bands at 150 k-points) on 16 vCPUs (AMD EPYC), summing to 29 s.", "r²SCAN+SOC single point with band energies, 2 runs (24 atoms, 36 k-points): 39 s (bands at 88 k-points) and 62 s (bands at 168 k-points) on 16 vCPUs (AMD EPYC).", "BoltzTraP2, band interpolation and Boltzmann transport (24 atoms, 6 bands, 216 irreducible k-points): 3 s on 4 vCPUs (Intel Xeon).", "BoltzTraP2, band interpolation and search for valleys (24 atoms, 6 bands, 216 irreducible k-points): 2 s on 4 vCPUs (Intel Xeon).", "Together these used 40 vCPU-minutes."]}}